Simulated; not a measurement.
{"formula": "WCrB2", "space_group": "Amm2", "property": "altermagnetism and spin splitting", "method": {"name": "r²SCAN", "program": "dft", "known_error": "Its classing of a given order agreed with a second analysis for all 137 antiferromagnets in our tests, so it is as sure as the calculated order and structure."}, "notes": ["In the calculated order, spins are opposed in all of the Cr–Cr pairs at 3.00 Å and in none at 3.13 Å. The real crystal's pattern can be another.", "The values leave out spin–orbit coupling.", "The remaining notes are on the crystal's structure and ground state.", "r²SCAN puts the magnetic metals Cr, Fe and Co too low in energy beside many of their compounds, so one that has been made can seem unstable, most of all where that element is among its competing phases.", "r²SCAN can give a metal moments that are too large, or that the real one lacks, and can choose the wrong order."], "structure": {"cell": {"a": 2.997, "b": 3.134, "c": 8.119}, "sites": [["W", "2a", 0, 0, 0], ["Cr", "2b", 0.5, 0, 0.2907], ["B", "2a", 0, 0, 0.7146], ["B", "2b", 0.5, 0, 0.5891]], "relaxed_in": "r²SCAN", "starting_structure": "a calculated one from the Materials Project"}, "values": {"is_altermagnet": false, "largest_spin_moment_within_a_sphere_μB": 1.53}, "ground_state": {"method": "r²SCAN", "program": "dft", "energy_above_hull_meV_per_atom": 2, "magnetic_order": "antiferromagnetic"}, "notes_on_the_results": {"notes": ["It isn't an altermagnet, since a translation takes one spin's atoms to the other's, which makes the two spins' bands the same at every k-point. None of the orders that were searched is one."]}}